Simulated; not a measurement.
{"formula": "AgCd2AlO4", "space_group": "I-42m", "property": "point defect", "of": {"defect": "Sm on Cd's site"}, "method": {"name": "r²SCAN supercell at one k-point, searched from several starting structures in PBEsol, corrected for its size, and set against HSE06's band edges, with the 4f electrons of Sm held in the core, as many as Sm³⁺ has", "program": "VASP 6.6.1, with our DFT code for the band edges and the permittivity, and pydefect 0.10.1 for the correction", "known_error": "This sort of defect wasn't checked systematically, but donors' levels deeper than 0.1 eV were 0.4 eV from measured ones on average, and anion vacancies' 0.6 eV; any level at which the 4f shell of Sm gains or loses an electron is missing, and so is any charge that needs one; formation energies were 0.5 eV off for Schottky and Frenkel pairs, nearly all in halides, and a like calculation of neutral oxygen vacancies was 0.8 eV off."}, "notes": ["Charges from +1 to −1 were calculated, in a supercell of 64 atoms whose images lie 10.2 Å apart. There, at one mean-value k-point, away from Γ, VASP relaxed ten defect structures with PBEsol, and then, with r²SCAN, the best at each charge that the defect held. A relaxation stops, often at its first step in the second functional, once it is predicted to gain under 4 meV more in the first or 8 meV in the second, and that gain is counted. One that runs out of steps may have up to 50 meV left. The size correction (after Kumagai and Oba) uses a static permittivity of 9.7 to 19.1 by axis.", "Only the nearest neighbours are listed, so longer bonds may be left out.", "The remaining notes are on the crystal's structure and ground state.", "r²SCAN puts Cu's and Ag's filled d levels too high, so such a compound's gap is typically 0.8 to 1.5 eV too narrow, and can close."], "caution": "Some of these results are doubtful; see the notes after them.", "values": {"host_band_gap_eV": 1.36, "stable_charges": [1, 0], "transition_levels": [{"charges": "+1/0", "above_valence_band_eV": 1.34, "below_conduction_band_eV": 0.02, "kind": "shallow donor"}], "formation_energy_with_fermi_level_at_valence_band_top_eV": {"+1": -0.27, "0": 1.07}, "formation_energy_with_fermi_level_in_mid_gap_eV": 0.41, "growth_for_these_energies": {"chemical_potentials_from_elements_at_0_K_eV": {"Sm": -8.41, "Cd": -1.6}, "in_equilibrium_with": ["the phases into which the crystal would decompose, in its place", "elemental Ag", "solid CdO from the Materials Project", "solid AgAlO₂ from the Materials Project", "solid Al₂O₃ from the Materials Project", "solid SmAlO₃ from the Materials Project"]}}, "structure": {"cell": {"a": 5.116, "c": 8.756}, "sites": [["Ag", "2a", 0, 0, 0], ["Cd", "4d", 0, 0.5, 0.25], ["Al", "2b", 0, 0, 0.5], ["O", "8i", 0.2011, 0.2011, 0.3854]], "relaxed_in": "r²SCAN", "starting_structure": "a calculated one from the Alexandria database"}, "ground_state": {"method": "r²SCAN", "program": "our DFT code", "energy_above_hull_meV_per_atom": 93, "magnetic_order": "none"}, "notes_on_the_results": {"notes": ["Aligned by the mean electrostatic potential, HSE06's valence-band top lies 0.81 eV below r²SCAN's, and its conduction-band bottom 0.30 eV above r²SCAN's, whose gap is 0.25 eV with the supercell's settings. Unless it is said below, a deep level stays put while those edges move, so its depth changes by that edge's shift.", "The level (+1/0) is shallow: no deeper state of its electron was found by a search that began in PBEsol, and a hydrogen-like model with a calculated band mass of 0.24 free-electron masses binds it by roughly 0.022 eV.", "At a charge of +1, it has 4 O at 2.22 Å, where Cd had 4 O at 2.19 Å.", "By these energies the crystal can't form from O₂ at 1000 K and 1 bar (−1.10 eV for O), so, of the growths that its competing phases allow, the one that needs the least of that gas is taken, whether or not it is the best. These energies put the crystal 93 meV per atom above its competing phases of other formulas, so it is taken as level with them, which narrows the chemical potentials' range or fixes them.", "The 4f electrons of Sm are held in the core, so any band edge, level or trapping that they would bring is left out. At a charge of −1 the extra electrons spread widely from each of the search's usual starting structures that settled in PBEsol, whose conduction band lies too low. So four distorted starting structures were relaxed again at a k-point where that band lies 0.90 eV higher. None gave a settled structure with those electrons localised in the gap. A DX centre isn't ruled out.", "With the Fermi level less than 0.27 eV above the valence-band top its energy is below zero, so it would form until it had pushed the Fermi level back. No growth is in equilibrium with so unstable a crystal. Its own atoms' chemical potentials are on average 0.09 eV higher than those that are used, and one element's may be many times that, which would shift the formation energies, but not the levels."]}, "run_times": {"this_property": ["Our DFT code, r²SCAN single point (8 atoms, 75 k-points): 6 s on 4 vCPUs (AMD EPYC).", "Our DFT code, HSE06 single point with band energies (8 atoms, 147 k-points, bands at 2 k-points): 8.9 min on 16 vCPUs (AMD EPYC).", "Our DFT code, r²SCAN single point with band energies (8 atoms, 6×6×6 k-mesh, bands at 4 k-points): 7 s on 4 vCPUs (AMD EPYC).", "Our DFT code, r²SCAN DFPT Γ-point phonons, permittivity and Born charges with their ground state (8 atoms, 300 k-points, 9×9×9 k-mesh for the density and further k-points of its own for the field's response): 67 s on 16 vCPUs (AMD EPYC).", "Our DFT code, r²SCAN DFPT Γ-point phonons with their ground state (8 atoms, 12×12×12 k-mesh): 79 s on 16 vCPUs (AMD EPYC).", "pydefect, finite-size charge corrections, 9 runs: 2 to 3 s each on 4 vCPUs (AMD EPYC), summing to 20 s.", "Its runs, timed or not, include those on the perfect crystal, and any on an element, but not those behind its hull of competing phases."]}}